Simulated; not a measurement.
{"formula": "C4N5S3", "space_group": "P-1", "property": "electric field gradients and quadrupole couplings", "method": {"name": "r²SCAN+rVV10", "program": "dft", "known_error": "In our tests on 74 crystals, none a known magnet or with a U, 83 quadrupole couplings lay typically 10% from the measured ones, but small ones can be far off, and in four salts with nearly degenerate d orbitals Fe's Mössbauer splittings were mostly 1.6 to 3 times too large."}, "notes": ["The gradients are for atoms at rest. Vzz is the tensor's principal value of largest size. A coupling is the size of eQVzz/h, for the isotope's tabulated quadrupole moment Q (Stone, IAEA, INDC(NDS)-0833, 2021). A site's number counts its element's sites in the structure's order.", "The gradients are those of the magnetic state, whose order, uneven filling of the orbitals or slight distortion can give a site a gradient or an asymmetry that the structure's symmetry forbids. Where it makes a site's atoms differ, the largest is given. An NQR line leaves out the hyperfine field of that order, which would split it.", "The remaining notes are on the crystal's structure and ground state.", "A real form can lie above another if it is made at high pressure or temperature. DFT can also misrank two forms, as r²SCAN puts rutile above anatase, and hcp Co above bcc.", "r²SCAN+rVV10 can choose the wrong magnetic order, or give one to a crystal that really has none."], "caution": "The crystal's structure or ground state is in some doubt; see the notes after the results.", "structure": {"cell": {"a": 4.275, "b": 8.328, "c": 9.695, "alpha": 70.96, "beta": 88.53, "gamma": 86.51}, "sites": [["C", "2i", 0.0502, 0.0139, 0.2849], ["C", "2i", 0.0765, 0.8607, 0.8461], ["C", "2i", 0.1928, 0.3384, 0.199], ["C", "2i", 0.3138, 0.2138, 0.3311], ["N", "2i", 0.0021, 0.6963, 0.8898], ["N", "2i", 0.0479, 0.1418, 0.6925], ["N", "2i", 0.2473, 0.0522, 0.3745], ["N", "2i", 0.2713, 0.9246, 0.9179], ["N", "2i", 0.4595, 0.504, 0.6828], ["S", "2i", 0.2802, 0.1266, 0.826], ["S", "2i", 0.3289, 0.5378, 0.1708], ["S", "2i", 0.4479, 0.7001, 0.5731]], "relaxed_in": "r²SCAN+rVV10", "starting_structure": "a measured one from the Crystallography Open Database"}, "values": {"sites": {"C1": {"Vzz_1e21_V_per_m2": 1.67, "asymmetry": 0.52}, "C2": {"Vzz_1e21_V_per_m2": 1.7, "asymmetry": 0.58}, "C3": {"Vzz_1e21_V_per_m2": 1.53, "asymmetry": 0.7}, "C4": {"Vzz_1e21_V_per_m2": 1.53, "asymmetry": 0.72}, "N1": {"Vzz_1e21_V_per_m2": -8.2, "asymmetry": 0.12, "Vzz_axis": "at 57° to its shortest bond (to C)", "isotope": "14N", "quadrupole_coupling_size_MHz": 4.05, "highest_NQR_line_MHz": 3.16}, "N2": {"Vzz_1e21_V_per_m2": -7.01, "asymmetry": 0.28, "Vzz_axis": "at 44° to its shortest bond (to C)", "isotope": "14N", "quadrupole_coupling_size_MHz": 3.47, "highest_NQR_line_MHz": 2.84}, "N3": {"Vzz_1e21_V_per_m2": -8.32, "asymmetry": 0.08, "Vzz_axis": "at 57° to its shortest bond (to C)", "isotope": "14N", "quadrupole_coupling_size_MHz": 4.11, "highest_NQR_line_MHz": 3.17}, "N4": {"Vzz_1e21_V_per_m2": -6.57, "asymmetry": 0.44, "Vzz_axis": "at 44° to its shortest bond (to C)", "isotope": "14N", "quadrupole_coupling_size_MHz": 3.25, "highest_NQR_line_MHz": 2.79}, "N5": {"Vzz_1e21_V_per_m2": 6.58, "asymmetry": 0.65, "Vzz_axis": "at 32° to its shortest bond (to S)", "isotope": "14N", "quadrupole_coupling_size_MHz": 3.25, "highest_NQR_line_MHz": 2.97}, "S1": {"Vzz_1e21_V_per_m2": 20.6, "asymmetry": 0.19, "isotope": "33S", "quadrupole_coupling_size_MHz": 34.6, "highest_NQR_line_MHz": 17.4}, "S2": {"Vzz_1e21_V_per_m2": 18.7, "asymmetry": 0.42, "isotope": "33S", "quadrupole_coupling_size_MHz": 31.4, "highest_NQR_line_MHz": 16.2}, "S3": {"Vzz_1e21_V_per_m2": 19.0, "asymmetry": 0.45, "isotope": "33S", "quadrupole_coupling_size_MHz": 31.9, "highest_NQR_line_MHz": 16.5}}}, "ground_state": {"method": "r²SCAN+rVV10", "program": "dft", "energy_above_hull_meV_per_atom": 361, "magnetic_order": "antiferromagnetic"}, "notes_on_the_results": {"notes": ["By Löwdin's projections, N1's p orbital along the axis of Vzz holds 1.58 electrons, and the two across it 1.16 each on average; N2's p orbital along the axis of Vzz holds 1.56 electrons, and the two across it 1.20 each on average; N3's p orbital along the axis of Vzz holds 1.58 electrons, and the two across it 1.16 each on average. These counts move charge from anions to cations, so they compare only between sites with like neighbours, and to about 0.03 electron. In our tests such counts followed large changes of a gradient, but not always those of about 10%.", "The remaining notes are on the crystal's structure and ground state.", "Another structure of this formula, in space group P2_1/c, made of separate C₄N₅S₃ molecules whose atoms are bonded differently, lies 63 meV per atom below the crystal.", "Where a spin is spread over several atoms, as here, the gap in r²SCAN+rVV10 was typically about half of HSE06's in our tests."]}, "run_times": {"this_property": ["r²SCAN+rVV10 single point with electric field gradients (48 atoms, 80 k-points, spin-polarised): 73 s on 16 vCPUs (AMD EPYC).", "r²SCAN+rVV10 single point (48 atoms, 80 k-points, spin-polarised): 83 s on 16 vCPUs (AMD EPYC).", "Together these used 42 vCPU-minutes."]}}